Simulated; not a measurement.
{"formula": "RbIrPoO6", "space_group": "P312", "property": "band gap", "method": {"name": "HSE06, without phonons or spin–orbit coupling", "program": "dft", "known_error": "In our one test on a magnet of a 4d or 5d metal HSE06's gap was about 2 eV wider than the measured one, and in 44 magnetic insulators of 3d metals it missed by 0.7 eV on average."}, "notes": ["Whether the gap is direct is judged in the zone of the magnetic cell, which is twice as large as the crystal's primitive cell and folds its bands.", "Spin–orbit coupling, which is left out, may narrow or close this gap.", "In our tests on 27 insulators with polonium, it took 0.7 eV off the gap in the median, and up to 1.5.", "HSE06 with spin–orbit coupling isn't set up here for magnets.", "The remaining notes are on the crystal's structure and ground state.", "Nearly all the compounds of Po from which the hull is built are copies of like elements' compounds, so a missing competing phase is likelier than usual.", "The ground state's two gaps alone don't show whether spin–orbit coupling has inverted the bands.", "The magnetic orders were compared without spin–orbit coupling, which is strong on Ir, and can change which is lowest.", "r²SCAN can choose the wrong magnetic order, or give one to a crystal that really has none."], "caution": "Some of these results are doubtful; see the notes after them.", "structure": {"cell": {"a": 5.43, "c": 6.289}, "sites": [["Rb", "1a", 0, 0, 0], ["Ir", "1d", "1/3", "2/3", 0.5], ["Po", "1f", "2/3", "1/3", 0.5], ["O", "6l", 0.0286, 0.3889, 0.6745]], "relaxed_in": "r²SCAN", "starting_structure": "a guess, made by putting other elements into another crystal's structure, with its cell estimated from like compounds, by learned potentials and a fit to DFT's volumes"}, "values": {"band_gap_eV": 0.83, "gap_type": "indirect", "least_direct_gap_eV": 0.91, "band_gap_with_spin_orbit_eV": null}, "ground_state": {"method": "r²SCAN", "program": "dft", "energy_above_hull_meV_per_atom": 36, "band_gap_eV": 0.45, "band_gap_with_spin_orbit_eV": 0.31, "magnetic_order": "antiferromagnetic", "kind_of_order_is_decided_in_this_method": false}, "notes_on_the_results": {"notes": ["HSE06 can hold up moments and open a false gap in a compound of a 4d or 5d metal that is really a metal, as many ruthenates and molybdates are.", "The remaining notes are on the crystal's structure and ground state.", "The magnetic order is undecided, since the lowest states are too close to rank with confidence.", "By the formula's charges, its Ir has four 5d electrons, and in an octahedron spin–orbit coupling usually leaves such an ion with no moment (J = 0). So the real crystal may well have no moments on Ir, and no order of them. In our tests K₂OsBr₆ and Ba₂YIrO₆ kept their moments even with the coupling, though both are really non-magnetic (Warzanowski et al., doi:10.1103/PhysRevB.108.125120, 2023; and Hammerath et al., arXiv:1707.06027, 2017)."]}, "run_times": {"this_property": ["HSE06 single point with band energies, 2 runs (18 atoms, 32 k-points, bands at 4 k-points, spin-polarised): 3.3 to 4.2 min each on 16 vCPUs (Intel Xeon).", "PBEsol+U single point, 6 runs (18 atoms, 12 k-points, spin-polarised): 10 to 49 s each on 4 vCPUs (Intel Xeon), summing to 3.3 min.", "PBEsol+U search for the lowest filling of the orbitals (18 atoms, 12 k-points, spin-polarised, light settings): 21 s on 4 vCPUs (Intel Xeon).", "Together these used 2.2 vCPU-hours."]}}